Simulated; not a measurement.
{"formula": "MgMoN2", "space_group": "P6_3/mmc", "property": "pair of antisites", "of": {"defect": "Mg and Mo on each other's sites", "charge": 0}, "method": {"name": "r²SCAN supercell, relaxed in a fixed cell", "program": "dft", "known_error": "It wasn't checked against measurement; in seven tests a larger cell changed it by up to 0.34 eV, and may change it by more where the two atoms aren't neighbours or leave their sites."}, "notes": ["Two nearby atoms of unlike elements, from among Mg and Mo, were exchanged in a supercell of 96 atoms that repeats every 10.1 Å, and all atoms were relaxed in the fixed cell.", "This functional tends to spread holes that may really be localised, with a distortion and a deep level, and no starting structure was made to localise one.", "Only the neutral defect was calculated, though in a crystal with a gap a charged one may cost less."], "structure": {"cell": {"a": 2.909, "c": 10.527}, "sites": [["Mg", "2a", 0, 0, 0], ["Mo", "2c", "1/3", "2/3", 0.25], ["N", "4f", "1/3", "2/3", 0.6275]], "relaxed_in": "r²SCAN", "starting_structure": "a measured one from the Crystallography Open Database"}, "values": {"energy_to_exchange_two_nearby_atoms_eV": 5.75}, "ground_state": {"method": "r²SCAN", "program": "dft", "energy_above_hull_meV_per_atom": 0, "magnetic_order": "none"}, "notes_on_the_results": {"notes": ["The pair is Mg–Mo (3.12 Å), whose exchange takes 5.75 eV.", "The mean distance to the atoms that were nearest to each site goes from 2.15 to 2.13 Å with Mo on Mg's site and from 2.12 to 2.18 Å with Mg on Mo's site.", "The exchanged atoms' moments: Mo +0.8 μB, against +0.0 on its own site. Each is counted in a sphere whose size follows the atom's shortest bond, so part of a change can come from that. It has a moment of 1.96 μB. The crystal's gap in r²SCAN is 0.84 eV, and the swap leaves 1.0 empty states in it, about 0.6 eV above the valence band, and 3.0 holes in the valence band or near it. Electrons or holes crowd the band of so small a cell, and an estimate of that, 0.12 eV, has been taken off the energy. Even so, the swap's energy can lie 0.5 eV from a lone one's.", "A learned potential (PET-OMat) gave DFT its first guess, and found no other low minimum by pushing the atoms around this pair, leaving aside any in which it goes back.", "The remaining notes are on the crystal's structure and ground state.", "At its size, the gap in r²SCAN is typically 20 to 40% too narrow, by our tests, and can be under half the real one."]}, "run_times": {"this_property": ["The learned potential PET-OMat, relaxations of a supercell with an antisite pair (96 atoms, 1 defect position): 29 s on 16 vCPUs (Intel Xeon).", "r²SCAN relaxation in a fixed cell, 2 runs (96 atoms, 3×3×3 k-mesh): 5.7 min (4 steps) and 7.0 min (6 steps) on 16 vCPUs (AMD EPYC).", "r²SCAN relaxation in a fixed cell (96 atoms, 3×3×3 k-mesh, spin-polarised, 7 steps): 69 min on 32 vCPUs (AMD EPYC).", "r²SCAN single point, 2 runs (96 atoms, spin-polarised): 5.9 min (3×3×3 k-mesh) and 28 min (4×4×4 k-mesh) on 16 vCPUs.", "r²SCAN single point, 2 runs (8 atoms): 2 s (324 k-points) and 3 s (768 k-points) on 4 vCPUs (AMD EPYC).", "r²SCAN relaxation in a fixed cell, with its SCF unconverged (96 atoms, 3×3×3 k-mesh, spin-polarised): 13 min on 16 vCPUs (AMD EPYC).", "Together these used 53 vCPU-hours.", "Its runs, timed or not, include those on the perfect crystal."]}}